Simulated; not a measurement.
{"formula": "Mg7Ga", "space_group": "P-6m2", "property": "orbital make-up of the electronic states", "method": {"name": "r²SCAN, with Löwdin's projections of the states", "program": "our DFT code", "known_error": "In our tests on 61 crystals, our DFT code and VASP agreed within 0.05 eV on a centre and 1 point on a share nine times in ten, but another choice of orbitals often changes a share by 10 to 60% of itself, and typically moves a centre by 0.1 eV, or by 0.3 for an early metal's d and 0.7 for a metal's p."}, "notes": ["Our DFT code projects the states on free atoms' orbitals, made orthogonal by Löwdin's method, and our own script averages over energy, so counts and shares are approximate.", "A shell's centre is the mean energy of the middle 80% of its filled states, over all its element's atoms, and its marks are the means around their 10% and 90% points. Its count includes its share of the bonds, so a formally empty shell has one too.", "Energies are from the Fermi level, and states are counted down to −17 eV. A shell may have gaps between its marks, so its centre is a mean and needn't be a level. Weight in a distant band can pull a mark far out, and the centre too.", "Densities of states are of both spins, and are converged to about 5%, except beside narrow peaks and in dips. Those at the Fermi level are averaged over about 0.1 eV, so beside a steep edge they take in its tail."], "caution": "Some of these results are doubtful; see the notes after them.", "values": {"filled_shells": {"Ga 4s": {"electrons_per_atom": 1.8, "centre_eV": -6.07, "lower_mark_eV": -7.8, "upper_mark_eV": -2.1}, "Ga 4p": {"electrons_per_atom": 3.5, "centre_eV": -2.65, "lower_mark_eV": -5.1, "upper_mark_eV": -0.7}}, "states_at_the_fermi_level_per_eV_per_atom": 0.35, "mean_states_per_eV_per_atom_in_ranges_from_the_fermi_level": {"−1.5 to 0 eV": 0.36, "−0.3 to 0 eV": 0.33, "0 to 0.3 eV": 0.37, "0 to 1.5 eV": 0.41}, "shares_at_the_fermi_level_percent": {"Ga 4p": 18, "Ga 4s": 3, "the rest": 80}, "states_at_the_fermi_level_per_eV_per_atom_of_its_element": {"Ga 4s": 0.072, "Ga 4p": 0.49}}, "structure": {"cell": {"a": 6.246, "c": 5.071}, "sites": [["Mg", "1a", 0, 0, 0], ["Mg", "3j", 0.4977, 0.5023, 0], ["Mg", "3k", 0.8338, 0.1662, 0.5], ["Ga", "1d", "1/3", "2/3", 0.5]], "relaxed_in": "r²SCAN", "starting_structure": "a calculated one from the Materials Project"}, "ground_state": {"method": "r²SCAN", "program": "our DFT code", "energy_above_hull_meV_per_atom": 37, "magnetic_order": "none"}, "notes_on_the_results": {"notes": ["Within 1.5 eV of the Fermi level the density of states, per eV and atom and averaged over about 0.1 eV, is highest (0.44) at +1.00 eV. Within 1.5 eV of the Fermi level it is lowest (0.30) at −0.30 eV.", "The rest of the states lies in shells that aren't named, such as most elements' outer s, or in no orbital, as between the atoms. At the Fermi level it is so large that the named shells are a poor description. Most metals' empty p shells aren't projected on, so their neighbours' counts and shares take in part of that weight."]}, "run_times": {"this_property": ["Our DFT code, r²SCAN single point with density of states (8 atoms, 7×7×7 k-mesh, 1,872-point k-mesh for the density of states): 66 s on 4 vCPUs (Intel Xeon)."]}}